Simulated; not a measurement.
{"formula": "ScFe4Zn", "space_group": "F-43m", "property": "plasma frequency and Fermi velocity", "method": {"name": "r²SCAN", "program": "The DFT code and BoltzTraP2 26.3.1", "known_error": "In our tests on 28 metals, its plasma frequencies missed the measured ones by 13% in the median and were mostly too high, most of all in the magnets Fe and FeSn, at 1.7 and 2.6 times the measured."}, "notes": ["BoltzTraP2 interpolated the bands from 104 irreducible k-points. The sums over the Fermi surface are at 300 K, without spin–orbit coupling. The plasma frequency is Drude's, unscreened. All electrons are taken to have one mean free path λ, which isn't calculated. Correlations that make electrons heavier are left out.", "These are the figures of the magnetic order that is given, and can change much with that order.", "The remaining notes are on the crystal's structure and ground state.", "r²SCAN puts the magnetic metals Cr, Fe and Co too low in energy beside many of their compounds, so one that has been made can seem unstable, most of all where that element is among its competing phases.", "r²SCAN can give a metal moments that are too large, or that the real one lacks, and can choose the wrong order."], "values": {"plasma_frequency_eV": 3.68, "rms_fermi_velocity_1e5_m_per_s": 4.18, "resistivity_times_mean_free_path_1e-16_ohm_m2": 18.6, "spin_polarisation_of_current_percent": 64}, "structure": {"cell": {"a": 6.929}, "sites": [["Sc", "4a", 0, 0, 0], ["Fe", "16e", 0.6256, 0.6256, 0.6256], ["Zn", "4c", 0.25, 0.25, 0.25]], "relaxed_in": "r²SCAN", "starting_structure": "a calculated one from the Alexandria database"}, "ground_state": {"method": "r²SCAN", "program": "dft", "energy_above_hull_meV_per_atom": 113, "magnetic_order": "ferromagnetic"}, "notes_on_the_results": {"notes": ["The mean plasma frequency is 3.34 eV for the majority spin and 1.56 eV for the minority spin, which add in squares. In these sums the two spins have 0.14 and 0.27 states per eV and atom, with root-mean-square velocities of 6.47 and 2.18 × 10⁵ m/s. With one relaxation time, the current's spin polarisation is 64%, in favour of the majority spin."]}, "run_times": {"this_property": ["r²SCAN single point with band energies, 2 runs (6 atoms, 1,024 k-points, spin-polarised): 21 s (bands at 45 k-points) and 23 s (bands at 104 k-points) on 4 vCPUs (Intel Xeon).", "r²SCAN single point with band energies (6 atoms, 1,024 k-points, bands at 320 k-points, spin-polarised): 16 s on 16 vCPUs (AMD EPYC).", "BoltzTraP2, band interpolation and Boltzmann transport, 2 runs (6 atoms): 12 s (12 bands, 45 irreducible k-points) and 14 s (13 bands, 104 irreducible k-points) on 4 vCPUs (AMD EPYC).", "Together these used 8.9 vCPU-minutes."]}}